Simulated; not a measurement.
{"formula": "CuZnW2O8", "space_group": "P1", "property": "magnetic ordering temperature, exchange couplings and magnons", "method": {"name": "r²SCAN+U (U = 3 eV on Cu and 3 eV on W) fit to collinear orders' energies, with a classical Monte Carlo", "program": "The DFT code and UppASD 6.0.2", "known_error": "Our tests had too few crystals with such spins to give its error."}, "notes": ["The couplings are from the energies of collinear orders, with the relaxed crystal held. 14 runs were made, in cells of up to 24 atoms. The k-meshes have 36 to 48 points.", "They are fitted to E = −Σ J e·e over pairs of unit vectors, so a positive J favours parallel spins. There are 7 couplings, out to 8.7 Å, which take in those of longer bonds. The fit has no separate term for 3 bonds within that reach, the shortest at 6.88 Å, so their couplings are either missing or taken in by others. They have as many terms as there are energies, so nothing tests the fit.", "The magnons are from linear spin-wave theory without anisotropy.", "Without a U, this fit gave KCuF₃ five times its measured temperature, so with spins on Cu its temperatures may be far too high.", "The Curie–Weiss temperature is much rougher than an ordering temperature, and can have the wrong sign where couplings compete.", "A coupling's neighbours are the number of such pairs that an atom of its first site has, on average.", "With the same couplings, quantum spins S would have mean-field and Curie–Weiss temperatures (S + 1)/S times as large as these classical ones.", "With a U the couplings and magnons may still be too strong. Classical spins order too low, which can hide that in the temperature.", "The values leave out spin–orbit coupling.", "The remaining notes are on the crystal's structure and ground state.", "In our tests on ten oxides and oxychlorides of divalent Cu, the gap in r²SCAN with a U missed measured ones by 0.4 eV on average, and was from 1.0 too narrow to 0.4 too wide.", "r²SCAN+U can choose the wrong magnetic order, or give one to a crystal that really has none."], "values": {"neel_temperature_K": 4.3, "mean_field_temperature_K": 6.9, "curie_weiss_temperature_K": -6.5, "model_keeps_the_order": true, "magnon_bandwidth_meV": 3.9, "fastest_magnon_speed_km_per_s": 2.9, "slowest_magnon_speed_km_per_s": 0.52, "mean_spins_with_what_they_induce_μB": {"Cu": 1.0}, "chief_couplings": [{"pair": "Cu–Cu", "distance_Å": 4.69, "neighbours": 2, "spins": "parallel", "J_meV": 0.06}, {"pair": "Cu–Cu", "distance_Å": 4.89, "neighbours": 2, "spins": "opposed", "J_meV": -0.33}, {"pair": "Cu–Cu", "distance_Å": 5.8, "neighbours": 2, "spins": "opposed", "J_meV": 0.01}, {"pair": "Cu–Cu", "distance_Å": 6.67, "neighbours": 2, "spins": "opposed", "J_meV": -0.03}, {"pair": "Cu–Cu", "distance_Å": 7.17, "neighbours": 2, "spins": "opposed", "J_meV": -0.51}, {"pair": "Cu–Cu", "distance_Å": 7.51, "neighbours": 2, "spins": "parallel", "J_meV": -0.02}, {"pair": "Cu–Cu", "distance_Å": 8.66, "neighbours": 2, "spins": "parallel", "J_meV": -0.01}]}, "structure": {"cell": {"a": 4.691, "b": 4.892, "c": 5.8, "alpha": 88.88, "beta": 85.51, "gamma": 88.18}, "sites": [["Cu", "1a", 0, 0, 0], ["Zn", "1a", 0.9915, 0.486, 0.6513], ["W", "1a", 0.4924, 0.5074, 0.1587], ["W", "1a", 0.5102, 0, 0.5165], ["O", "1a", 0.2386, 0.1494, 0.7234], ["O", "1a", 0.2485, 0.6681, 0.9746], ["O", "1a", 0.2879, 0.688, 0.4491], ["O", "1a", 0.2894, 0.2007, 0.2479], ["O", "1a", 0.7209, 0.3126, 0.4417], ["O", "1a", 0.72, 0.8218, 0.2222], ["O", "1a", 0.7499, 0.8319, 0.6974], ["O", "1a", 0.7651, 0.3418, 0.9642]], "relaxed_in": "r²SCAN+U (U = 3 eV on Cu and 3 eV on W)", "starting_structure": "a calculated one from the Materials Project"}, "ground_state": {"method": "r²SCAN+U", "program": "dft", "energy_above_hull_meV_per_atom": 5, "magnetic_order": "antiferromagnetic"}, "notes_on_the_results": {"notes": ["All of one atom's couplings add up to: Cu +1.78 meV. In such a sum each counts as positive where it favours this order. In the model, parallel spins lie 1.7 meV per spin above this order, with the structure held.", "In the model this order is stable against every small turn, so no spiral, canting or other order lies lower."]}, "run_times": {"this_property": ["r²SCAN+U single point, 14 runs (24 atoms, spin-polarised): from 17 s (36 k-points) to 30 s (48 k-points) on 16 vCPUs (AMD EPYC), summing to 5.3 min.", "UppASD, classical Heisenberg Monte Carlo temperature scan with the model's ground state and spin waves (2 spins and 14 couplings per cell, supercells of some thousands of spins): 20 s on 16 vCPUs (AMD EPYC).", "Together these used 90 vCPU-minutes."]}}